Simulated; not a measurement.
{"formula": "Co2Ni5Pt5", "space_group": "C2/m", "property": "magnetic moments under pressure", "method": {"name": "r²SCAN, from cells of slightly less and more volume with the shape and atoms relaxed, at 0 K", "program": "dft", "known_error": "In our tests of r²SCAN on three strongly magnetic metals, the net moment's fall with pressure was within 12% of the measured one in two of them, but three times too small in YFe₂, and in 29 crystals whose d ln m/d ln V was 1 or more, another meta-GGA found no magnetic order in half, and typically differed by a factor of two in the rest."}, "notes": ["The values leave out spin–orbit coupling.", "The remaining notes are on the crystal's structure and ground state.", "r²SCAN puts the magnetic metals Cr, Fe and Co too low in energy beside many of their compounds, so one that has been made can seem unstable, most of all where that element is among its competing phases.", "r²SCAN can give a metal moments that are too large, or that the real one lacks, and can choose the wrong order."], "values": {"log_moment_slope_with_log_volume": 0.6, "hydrostatic_bulk_modulus_GPa": 231}, "structure": {"cell": {"a": 11.293, "b": 3.654, "c": 8.352, "beta": 117.14}, "sites": [["Co", "4i", 0.3278, 0, 0.0022], ["Ni", "2a", 0, 0, 0], ["Ni", "4i", 0.0872, 0, 0.7605], ["Ni", "4i", 0.1674, 0, 0.4984], ["Pt", "2d", 0, 0.5, 0.5], ["Pt", "4i", 0.2503, 0, 0.2441], ["Pt", "4i", 0.4246, 0, 0.7588]], "relaxed_in": "r²SCAN", "starting_structure": "a calculated one from the Alexandria database"}, "ground_state": {"method": "r²SCAN", "program": "dft", "energy_above_hull_meV_per_atom": 19, "magnetic_order": "ferromagnetic"}, "notes_on_the_results": {"notes": ["With 2% less and more volume (steps of 0.02 in ln V), and the shape and atoms relaxed, in the same magnetic order, the pressure changes by +4.86 and −4.39 GPa, which is a bulk modulus of 231 GPa. Each 1% of volume changes a by 0.29%, b by 0.36% and c by 0.34%, and the angles too.", "The integral of the spin density's size, which is 0.98 μB per atom, changes by −1.28% when squeezed and by +1.13% when stretched, so d ln m/d ln V is 0.60. The net moment changes by −0.110 and +0.092 μB per formula unit."]}, "run_times": {"this_property": ["r²SCAN relaxation in a fixed cell, 7 runs (12 atoms, 675 k-points, spin-polarised): from 32 s (2 steps) to 2.3 min (3 steps) on 16 vCPUs, summing to 10 min."]}}